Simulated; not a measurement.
{"fragment": "SiHBr3", "formula": "SiHBr3", "face": "TiSi(210)", "about": "Part of a network of reactions for the thermal atomic layer deposition of TiSi on itself. The slab was cut from the crystal at rev-vdW-DF2's lattice (a = 6.520, b = 3.632, c = 4.994 Å), and is 8.2 Å thick, with its lowest 56% of atoms held and Si outermost. In rev-vdW-DF2 it had the lowest surface energy of 38 endings of 9 low-index faces that aren't polar, each in its smallest cell, at chemical potentials midway between those of the film's equilibria with its two neighbouring solids. In rev-vdW-DF2's tests of this slab with Cl, CO and an adatom, a finer k-mesh than the energies' moved an energy of adsorption by up to 0.005 eV (0.3%), a wider cell (where the site was the same) by 0.006 eV (0.4%), and more held layers by 0.03 eV (1.6%), where the percentages are of those energies' mean size.", "method": "Plane-wave PAW DFT. rev-vdW-DF2 made the structures and vibrations, from starts that learned potentials proposed, and r²SCAN+rVV10, optB88-vdW and RPBE are single points on those structures. optB88-vdW is close kin to rev-vdW-DF2, so their agreement shows little, and RPBE has no dispersion, so it binds large fragments too weakly. A star marks what is adsorbed. Each fragment is alone in its cell on a clean face, where a film that grows is crowded and rough. Energies are electronic, with no zero-point energy unless they say so. The slab is Ti32Si32, with its lowest 36 atoms held, in a cell of 0.97 nm² by 25 Å, with a dipole correction. Its k-mesh is 2×2 shifted for structures and 3×3 shifted for energies, which are extrapolated from a Gaussian smearing of 0.2 eV. Each energy had a search for lower electronic states. rev-vdW-DF2's also tested for a magnet, and the other methods have spin only where it found one. Free molecules and solids were relaxed in rev-vdW-DF2 too, in cells and meshes of their own, and each method has one cutoff for them and the slab. Atoms count as bonded within 1.22 times the sum of their covalent radii plus 0.1 Å, and hollows of different stacking aren't told apart. Wavenumbers are with the slab held still, so by the reduced mass the stretch of a bond to one of its atoms is too low, by up to about half where that atom is much the lighter.", "search": "The learned potential PET-MAD relaxed 112 starts, which were made by bringing the free molecule down onto the face, and as that could put its centre on the slab, 48 more that were docked. It then tried 64 changes to the lowest. Another learned potential relaxed 144 more starts. DFT relaxed 5 of the proposed structures.", "known_errors": ["Against 9 binding energies of H, O and small molecules on Ru, Rh and Ir, derived from measurements, the mean absolute error was 0.33 eV (29% of the mean size) in rev-vdW-DF2, 0.49 (43%) in r²SCAN+rVV10, 0.33 (29%) in optB88-vdW and 0.29 (25%) in RPBE. In rev-vdW-DF2, all of them were too strong. RPBE's error is mostly that of NH₃ and two alkanes, which it binds too weakly or not at all. In rev-vdW-DF2, 7 differences between them of over 0.2 eV (0.61 on average) were 25% off, and 100% had the right sign. So rev-vdW-DF2 missed our pass mark (0.2 eV and 25%, with differences under 50% off and 85% right in sign). Trends between faces are barely tested. No measured case had a halogen, a precursor or a large ligand, or was on Mo or a compound.", "A random 75 early fragments were searched again, about three times as hard and from another seed. In rev-vdW-DF2 that found a state over 0.1 eV lower (3% of a mean formation energy) in 6 of them, by at most 0.8 eV. The larger ones among them had had about 50 to 65 starts on PET-MAD, where later ones have 112."], "first_starts_that_became_something_else_on_PET-MAD": {"SiBr3* + H*": 29, "SiHBr2* + Br*": 2}, "adsorption_energy_eV": {"reaction": "SiHBr3(g) → SiHBr3*", "rev-vdW-DF2": -1.8, "r²SCAN+rVV10": -1.73, "optB88-vdW": -1.76, "RPBE": -0.46, "range": "1.34 eV, 93% of their mean size (0.07 eV without RPBE)", "signs": "agree"}, "formation_energy_eV": {"reaction": "3 HBr(g) + SiH4(g) → SiHBr3* + 3 H2(g)", "rev-vdW-DF2": -4.09, "r²SCAN+rVV10": -4.14, "optB88-vdW": -4.12, "RPBE": -2.52, "range": "1.62 eV, 44% of their mean size (0.05 eV without RPBE)", "signs": "agree"}, "desorption": {"about": "Whole, by detailed balance with an ideal gas, assuming that every collision sticks with no barrier, on 15 sites a nm². It may react sooner. The adsorbate's atoms vibrate harmonically on a rigid slab, with imaginary modes and those under 50 cm⁻¹ raised to that, which understates the entropy of what is loosely bound.", "°C": [200, 300, 400], "rev-vdW-DF2_zero_point_change_on_adsorbing_eV": -0.04, "free_energy_of_adsorption_at_10_Pa_eV": {"rev-vdW-DF2": [-0.52, -0.26, 0.0], "r²SCAN+rVV10": [-0.45, -0.19, 0.07], "optB88-vdW": [-0.47, -0.21, 0.04], "RPBE": [0.82, 1.08, 1.34]}, "log10_rate_constant_per_s": {"rev-vdW-DF2": [-1.8, 1.4, 3.6], "r²SCAN+rVV10": [-1.1, 2.0, 4.1], "optB88-vdW": [-1.3, 1.8, 4.0], "RPBE": [12.5, 13.2, 13.7], "range": [14.3, 11.8, 10.1], "range_without_RPBE": [0.7, 0.6, 0.5]}}, "in_rev-vdW-DF2": {"bonded": "Br to 1 Ti (×2); Si to 1 Si and 2 Ti; H to 1 Ti", "bonds_to_the_slab_Å": {"Br1–Ti(s)": [2.75], "Si2–Ti(s)": [2.5, 3.02], "Si2–Si(s)": [2.83], "H3–Ti(s)": [1.81], "Br4–Ti(s)": [2.67]}, "own_bonds_Å": {"Br1–Si2": 2.45, "Si2–H3": 1.67, "Si2–Br4": 2.47, "Si2–Br5": 2.27}, "bader_charge_e": -0.88, "bader_charges_e": {"Br1": -0.58, "Si2": 1.41, "H3": -0.54, "Br4": -0.55, "Br5": -0.62}, "work_function_eV": {"clean": 4.59, "with_it": 4.96}, "d_band_centre_of_the_bonded_atoms_when_clean_eV": 1.03, "largest_move_of_a_slab_atom_Å": 0.18, "wavenumbers_cm-1": "31 38 48 71 97 101 112 123 137 239 286 393 421 1152 1449", "poses_and_their_eV_above_it_on_the_structures_mesh": [["Br to 1 Ti (×2); Si to 1 Si and 2 Ti; H to 1 Ti", 0.0], ["Br to 1 Ti (×2); Si to 1 Si; Br to 2 Ti", 0.19]], "structure_Å": "Br1 0.00 0.00 2.31; Si2 2.08 -1.07 1.59; H3 2.46 0.39 0.87; Br4 1.52 -3.34 2.38; Br5 3.49 -0.59 3.31; Ti(s) -0.46 0.93 -0.24; Ti(s) 2.44 -0.36 -0.78; Ti(s) 1.83 -3.45 -0.26; Si(s) 4.08 -2.25 -0.02"}, "doubts": ["Some of these results are doubtful; see the notes after them."], "notes_on_the_results": {"doubts": ["In DFT 3 of its 5 starts didn't stay whole, and the lowest of those became SiBr3* + H*, so this minimum may be a high and short-lived one, whose energy is no guide to how strongly the face binds it."]}, "run_times": ["a search for a fragment's poses with the learned potential PET-MAD (69 atoms): 528 s on 16 vCPUs (AMD EPYC).", "relaxations with a learned potential, and not DFT (69 atoms): 21 s on one shared H100.", "rev-vdW-DF2 relaxation of a slab, 6 runs (64 to 69 atoms): 51 to 124 s each on 16 vCPUs (AMD EPYC, Intel Xeon).", "rev-vdW-DF2 single point on a slab, with a search for lower electronic states, 3 runs (64 to 69 atoms): 60 to 371 s each on 16 vCPUs (AMD EPYC, Intel Xeon).", "r²SCAN+rVV10 single point on a slab, with a search for lower electronic states, 2 runs (64 to 69 atoms): 248 to 346 s each on 16 vCPUs (Intel Xeon).", "optB88-vdW single point on a slab, with a search for lower electronic states, 2 runs (64 to 69 atoms): 33 to 72 s each on 16 vCPUs (AMD EPYC, Intel Xeon).", "RPBE single point on a slab, with a search for lower electronic states, 2 runs (64 to 69 atoms): 23 to 32 s each on 16 vCPUs (AMD EPYC, Intel Xeon).", "rev-vdW-DF2 force constants of an adsorbate by finite differences in the DFT code (69 atoms): 327 s on 16 vCPUs (Intel Xeon)."]}